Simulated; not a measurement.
{"formula": "VNi14Ge", "space_group": "P4/mmm", "property": "orbital make-up of the electronic states", "method": {"name": "r²SCAN, with Löwdin's projections of the states", "program": "our DFT code", "known_error": "In our tests on 61 crystals, our DFT code and VASP agreed within 0.05 eV on a centre and 1 point on a share nine times in ten, but another choice of orbitals often changes a share by 10 to 60% of itself, and typically moves a centre by 0.1 eV, or by 0.3 for an early metal's d and 0.7 for a metal's p."}, "notes": ["Our DFT code projects the states on free atoms' orbitals, made orthogonal by Löwdin's method, and our own script averages over energy, so counts and shares are approximate.", "A shell's centre is the mean energy of the middle 80% of its filled states, over all its element's atoms, and its marks are the means around their 10% and 90% points. Its count includes its share of the bonds, so a formally empty shell has one too.", "Energies are from the Fermi level, and states are counted down to −12 eV, or −17 for V 3d, Ge 4s and Ge 4p. A shell may have gaps between its marks, so its centre is a mean and needn't be a level. Weight in a distant band can pull a mark far out, and the centre too.", "Densities of states are of both spins, and are converged to about 5%, except beside narrow peaks and in dips. Those at the Fermi level are averaged over about 0.1 eV, so beside a steep edge they take in its tail.", "The rest of the states lies in shells that aren't named, such as most elements' outer s, or in no orbital, as between the atoms. Most metals' empty p shells aren't projected on, so their neighbours' counts and shares take in part of that weight.", "The remaining notes are on the crystal's structure and ground state.", "r²SCAN can give a metal moments that are too large, or that the real one lacks, and can choose the wrong order."], "structure": {"cell": {"a": 4.967, "c": 6.975}, "sites": [["V", "1a", 0, 0, 0], ["Ni", "1b", 0, 0, 0.5], ["Ni", "1d", 0.5, 0.5, 0.5], ["Ni", "2e", 0, 0.5, 0.5], ["Ni", "2f", 0, 0.5, 0], ["Ni", "8r", 0.249, 0.249, 0.2521], ["Ge", "1c", 0.5, 0.5, 0]], "relaxed_in": "r²SCAN", "starting_structure": "a calculated one from the Alexandria database"}, "values": {"filled_shells": {"V 3d": {"electrons_per_atom": 3.9, "centre_eV": -2.7, "lower_mark_eV": -4.8, "upper_mark_eV": -0.5}, "Ni 3d": {"electrons_per_atom": 8.8, "centre_eV": -2.29, "lower_mark_eV": -4.2, "upper_mark_eV": -0.7}, "Ge 4s": {"electrons_per_atom": 1.5, "centre_eV": -10.3, "lower_mark_eV": -11.5, "upper_mark_eV": -4.4}, "Ge 4p": {"electrons_per_atom": 3.2, "centre_eV": -5.17, "lower_mark_eV": -7.3, "upper_mark_eV": -2.0}}, "states_at_the_fermi_level_per_eV_per_atom": 1.18, "mean_states_per_eV_per_atom_in_ranges_from_the_fermi_level": {"−1.5 to 0 eV": 1.68, "−0.3 to 0 eV": 1.02, "0 to 0.3 eV": 1.03, "0 to 1.5 eV": 0.74}, "shares_at_the_fermi_level_percent": {"Ni 3d": 89, "V 3d": 5, "Ge 4p": 2, "the rest": 5}, "states_at_the_fermi_level_per_eV_per_atom_of_its_element": {"V 3d": 0.88, "Ni 3d": 1.2, "Ge 4s": 0.023, "Ge 4p": 0.3}}, "ground_state": {"method": "r²SCAN", "program": "our DFT code", "energy_above_hull_meV_per_atom": 37, "magnetic_order": "ferrimagnetic"}, "notes_on_the_results": {"notes": ["Within 1.5 eV of the Fermi level the density of states, per eV and atom and averaged over about 0.1 eV, is highest (2.68) at −1.10 eV. Within 1.5 eV of the Fermi level it is lowest (0.43) at the upper end of that range."]}, "run_times": {"this_property": ["Our DFT code, r²SCAN single point with density of states (16 atoms, 245 k-points, 1,690-point k-mesh for the density of states, spin-polarised): 58 s on 16 vCPUs (AMD EPYC)."]}}